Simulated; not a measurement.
{"formula": "Pd3Ag3Au2", "space_group": "Immm", "property": "electric field gradients and quadrupole couplings", "method": {"name": "r²SCAN", "program": "our DFT code", "known_error": "These runs use's own PAW data, which differ from the ground state's."}, "notes": ["The gradients are for atoms at rest. Vzz is the tensor's principal value of largest size. A coupling is the size of eQVzz/h, for the isotope's tabulated quadrupole moment Q (Stone, IAEA, INDC(NDS)-0833, 2021). A site's number counts its element's sites in the structure's order.", "Spin–orbit coupling is left out, which can move the gradients at and beside Au. In our tests it moved some heavy elements' by next to nothing, and Bi's in Bi₂Se₃ by over half."], "caution": "Some of these results are doubtful; see the notes after them.", "structure": {"cell": {"a": 3.986, "b": 4.088, "c": 16.072}, "sites": [["Pd", "2a", 0, 0, 0], ["Pd", "4j", 0.5, 0, 0.3755], ["Ag", "2c", 0.5, 0.5, 0], ["Ag", "4j", 0.5, 0, 0.1223], ["Au", "4i", 0, 0, 0.2501]], "relaxed_in": "r²SCAN", "starting_structure": "a calculated one from the Alexandria database"}, "values": {"sites": {"Pd1": {"Vzz_1e21_V_per_m2": 2.09, "asymmetry": 0.39, "isotope": "105Pd", "quadrupole_coupling_size_MHz": 33.3, "highest_NQR_line_MHz": 9.72}, "Pd2": {"Vzz_1e21_V_per_m2": 1.23, "asymmetry": 0.84, "isotope": "105Pd", "quadrupole_coupling_size_MHz": 19.6, "highest_NQR_line_MHz": 5.34}, "Ag1": {"Vzz_1e21_V_per_m2": -1.83, "asymmetry": 0.08}, "Ag2": {"Vzz_1e21_V_per_m2": -1.11, "asymmetry": 0.77}, "Au": {"Vzz_1e21_V_per_m2": 1.59, "asymmetry": 0.21, "Vzz_axis": "along c", "isotope": "197Au", "quadrupole_coupling_size_MHz": 21.0, "highest_NQR_line_MHz": 10.6}}}, "ground_state": {"method": "r²SCAN", "program": "our DFT code", "energy_above_hull_meV_per_atom": 16, "magnetic_order": "none"}, "notes_on_the_results": {"notes": ["At Au, a coarser mesh of k-points changes the gradient by 8%.", "By Löwdin's projections in our DFT code, Au's d orbitals hold 9.77 electrons, and dxy + dx²−y² − (dxz + dyz)/2 − dz² is −0.01, with z along the axis of Vzz. These counts move charge from anions to cations, so they compare only between sites with like neighbours, and to about 0.03 electron. A positive imbalance makes Vzz more positive, but uneven p orbitals, which aren't counted, often outweigh it.", "The gradient at Pd1 and Pd2 is what is left of large parts that cancel. In our repeats of gradients over 0.3 × 10²¹ V/m² that passed our other checks, our DFT code's and VASP's sizes differed by over a quarter at 3 of 36 sites of Pd.", "The gradient at Au is less sure than the known error says. Those of linear gold(I) were 11 to 38% too small, and those of square-planar gold(III) up to 1.9 mm/s off, most of all where the measured one is near zero.", "At Pd1, Pd2, Ag1 and Ag2, a coarser mesh of k-points may change the gradient by up to a quarter, or by 0.04 × 10²¹ V/m² where it is small.", "Where the asymmetry is near 1, Vzz's sign and axis say little.", "The remaining notes are on the crystal's structure and ground state.", "The crystal lies 16 meV per atom above another structure of this formula, one from Alexandria in space group Pmmm."]}, "run_times": {"this_property": ["Our DFT code, r²SCAN single point with electric field gradients (8 atoms, 3,087 k-points): 77 s on 4 vCPUs (Intel Xeon).", "Our DFT code, r²SCAN single point with electric field gradients on a coarser k-mesh as a check (8 atoms, 1,600 k-points): 43 s on 4 vCPUs (Intel Xeon).", "Our DFT code, r²SCAN single point (8 atoms, 720 k-points): 51 s on 4 vCPUs (Intel Xeon).", "Together these used 11 vCPU-minutes."]}}